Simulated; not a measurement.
{"title": "SiBr₂ leaving (*Si)SiBr₃, on Si(111), with one H on each top Si atom", "sort": "elimination of a divalent product", "process": "chemical etching, by neutral molecules or atoms in a vacuum, with no ions, light or solvent", "equation": "(*Si)SiBr₃ → *SiBr + SiBr₂(g)", "notation": "A star marks an atom that is bound to the rest of the solid, a dot a dangling bond, and (g) one molecule or atom in the gas.", "surface": "Si(111), with one H on each top Si atom. In place of one H, a further Si atom with Br, Br and Br was bound to the surface.", "series": [{"series": "A surface atom hands back one end group and leaves with two (the surface: Si(111), with one H on each top Si atom; the site: 1; the atom's end groups: X₃; the atom's bonds to the solid: 1; the added atom: Si; the group that moves: X)", "what_changes": "the halogen X", "here": "Br"}], "method": {"slab": "The slab was cut from the bulk crystal, with 3 bilayers and an H-capped back. The lowest bilayer and its H are held. For this record DFT relaxed all but the 27 held atoms of the slab's 75 (Si₅₅H₁₇Br₃), in a periodic cell of 11.53 by 11.53 Å at 120° (1.15 nm²) that is 27.5 Å high.", "dft": "Plane-wave PAW DFT, with a cutoff of 510 eV (around which the plane waves fade out), a 2×2 mesh of k-points shifted from Γ by 0.5 and 0.5 of a step, Gaussian smearing of 0.01 eV and a dipole correction. Each gas is one molecule in a box, at the same cutoff. Structures were converged on r²SCAN+rVV10's own forces, to 0.03 eV/Å unless a doubt says otherwise, by our optimiser, in which a learned potential only chooses the next point. Each energy is then a single point with a search for lower electronic states, magnetic ones included. The values in HSE06-D3(BJ), rev-vdW-DF2, RPBE and ωB97M-V are such single points on r²SCAN+rVV10's structures, and not those methods' own minima or saddles. RPBE has no dispersion term, so can put a state that dispersion binds, as it does a large adsorbed molecule, far too high.", "search": "Paths were searched with the potential PET-MAD (PET-MAD-S 1.6, learned from r²SCAN without spin), with D3(BJ) added. From 3 choices of reacting atoms it relaxed 101 poses with the bonds half made, tried to climb from 7 of them to saddles, and drove the bonds from 10 other starts, and found 17 paths, repeats included. 4 of the lowest paths were then tried in DFT. The record gives the lowest, preferring those without side reactions. Each saddle has a negative curvature in DFT, and was followed down on both sides. A lower path, or another reaction altogether, may exist. Beside those counts, a second search from 29 new starts, with another learned potential, offered DFT two further paths. The path that is given came from it. The lowest product was also sought by a second search, from new starts.", "clusters": "A value “on a cluster” is the slab's in ωB97M-V, plus the named method's less ωB97M-V's on H9Br3Si5, which is cut from each structure around the reacting atoms, with H on its 9 cut bonds. A gas is its own cluster. Those runs are the DFT code's, all-electron and scalar-relativistic, with the functionals in x2c-TZVPPall with added diffuse functions, and with no counterpoise correction. CCSD(T) is on restricted Hartree–Fock orbitals, with a frozen core and frozen natural orbitals, in x2c-TZVPPall, and MP2 adds the step to x2c-QZVPPall with diffuse functions, without extrapolating. Whatever the cluster leaves out, such as most of a molecule's binding by dispersion, stays the hybrid's. As a test of the cut, the change from r²SCAN+rVV10 to ωB97M-V in the barrier differs by 0.04 eV between cluster and slab, or 2% of that value.", "zero_point_terms": "They are harmonic, from the vibrations of 8 atoms at and around the reacting bonds, with all the others held.", "warnings": "The optimiser's points go through the program's interface for dynamics, which can warn of a trajectory's energy whenever the search jumps to an unrelated structure. A real change of electronic state at a given structure shows against its single point, and is then listed as a doubt."}, "known_errors": ["Against seven measured activation energies of eliminations from silanes, halodisilanes and germanes in the gas, r²SCAN+rVV10 with zero-point terms was off by 0.18 eV on average (8%), and missed our mark on the changes between like reactions (0.28 eV off, or about 100% of their mean size). On those molecules ωB97M-V (7%) and CCSD(T) (5%) met our marks. Taking SiF₂, SiCl₂, GeCl₂ or GeBr₂ out of a whole dimer on a perfect (100) terrace needed about twice the energy that their measured desorption temperatures imply (2.1 eV or 93% more, for an assumed prefactor of 10¹⁴ per second), which missed our mark, so a real face probably loses them by another route.", "In a random 44 steps with a whole barrier, a harder search from another seed moved that by a mean 0.04 eV (3%), and lowered no highest saddle by over 0.05 eV, but in two it found only a barrier 0.3 or 0.5 eV (5 or 48%) higher. Of eight with a partial or stray path, it lowered one by 1.05 eV (75% of those barriers' mean). Of 11 with no barrier, it gave a saddle in one. ", "Energies are electronic ones, extrapolated to no smearing, with no zero-point, thermal or entropy terms and no spin–orbit coupling. They hold for this slab and coverage, and the slab's size wasn't varied for this case."], "reacting_bonds": {"mechanism_searched": "The reacting Si atom hands Br to the Si atom below it, and leaves.", "site_and_mechanism": "directly", "bonds_to_form": ["Si46–Br74"], "bonds_to_break": ["Si72–Br74", "Si72–Si46"]}, "outcome": "One saddle was found on the path. The step's largest rise is from the surface before the step to the products apart.", "values": [{"quantity": "barrier", "definition": "The energy of the saddle less that of the surface before the step. The path itself starts 0.06 eV above the latter, and no barrier between those two was calculated.", "eV": {"r²SCAN+rVV10": 1.72, "CCSD(T) on a cluster": 1.87, "HSE06-D3(BJ)": 1.73, "rev-vdW-DF2": 1.48, "RPBE": 1.49, "ωB97M-V": 1.75}, "agreement": "The slab's 4 methods with dispersion span 0.27 eV, or 16% of r²SCAN+rVV10's value.", "zero_point_term_to_add_eV": {"r²SCAN+rVV10": -0.04}}, {"quantity": "reverse barrier", "definition": "The energy of the saddle less that of the path's end.", "eV": {"r²SCAN+rVV10": 0.25, "CCSD(T) on a cluster": 0.41, "HSE06-D3(BJ)": 0.24, "rev-vdW-DF2": 0.3, "RPBE": 0.56, "ωB97M-V": 0.45}, "agreement": "The slab's 4 methods with dispersion span 0.21 eV, or 84% of r²SCAN+rVV10's value.", "zero_point_term_to_add_eV": {"r²SCAN+rVV10": 0.0}}, {"quantity": "largest rise", "definition": "Each method's own largest rise from one state to a later one, between the reactants and the products, among the states that it calculated. In r²SCAN+rVV10 it's from the surface before the step to the products apart.", "eV": {"r²SCAN+rVV10": 1.8, "CCSD(T) on a cluster": 1.87, "HSE06-D3(BJ)": 2.01, "rev-vdW-DF2": 1.51, "RPBE": 1.49, "ωB97M-V": 1.75}, "agreement": "The slab's 4 methods with dispersion span 0.50 eV, or 28% of r²SCAN+rVV10's value.", "zero_point_term_to_add_eV": {"r²SCAN+rVV10": -0.05}}, {"quantity": "reaction energy", "definition": "The energy of the products apart less that of the surface before the step. It's negative where the step releases energy. The surface after is the lowest of 2 relaxed forms.", "eV": {"r²SCAN+rVV10": 1.8, "CCSD(T) on a cluster": 1.78, "HSE06-D3(BJ)": 2.01, "rev-vdW-DF2": 1.51, "RPBE": 0.8, "ωB97M-V": 1.65}, "agreement": "The slab's 4 methods with dispersion agree on the sign, and span 0.50 eV, or 28% of r²SCAN+rVV10's value. RPBE, without dispersion, has the same sign as r²SCAN+rVV10.", "zero_point_term_to_add_eV": {"r²SCAN+rVV10": -0.05}}, {"quantity": "reaction energy before anything leaves", "definition": "The energy of the path's end less that of the surface before the step.", "eV": {"r²SCAN+rVV10": 1.46, "CCSD(T) on a cluster": 1.46, "HSE06-D3(BJ)": 1.49, "rev-vdW-DF2": 1.18, "RPBE": 0.93, "ωB97M-V": 1.3}, "agreement": "The slab's 4 methods with dispersion agree on the sign, and span 0.31 eV, or 21% of r²SCAN+rVV10's value. RPBE, without dispersion, has the same sign as r²SCAN+rVV10.", "zero_point_term_to_add_eV": {"r²SCAN+rVV10": -0.03}}, {"quantity": "desorption energy of what leaves", "definition": "The energy of the products apart less that of the path's end. It includes the surface's relaxation afterwards, and no barrier to it was searched for.", "eV": {"r²SCAN+rVV10": 0.34, "CCSD(T) on a cluster": 0.32, "HSE06-D3(BJ)": 0.52, "rev-vdW-DF2": 0.33, "RPBE": -0.13, "ωB97M-V": 0.35}, "agreement": "The slab's 4 methods with dispersion agree on the sign, and span 0.19 eV, or 56% of r²SCAN+rVV10's value. RPBE, without dispersion, has the opposite sign to r²SCAN+rVV10.", "zero_point_term_to_add_eV": {"r²SCAN+rVV10": -0.01}}], "rate_constants": {"about": "log₁₀ of rates in s⁻¹ over one saddle at one site, by harmonic transition-state theory. Each takes its method's energies, and r²SCAN+rVV10's quantum vibrations of the atoms that the zero-point terms cover, with those under 50 cm⁻¹ raised to that. The spread is that of the methods with dispersion. It isn't the whole error, since tunnelling, other paths, anharmonic motion and the other atoms' entropy are left out. None is given where a barrier is too low for the theory, or from a molecule that the method binds by under 3kT. They haven't been checked against measurements, and aren't rates of growth or etching.", "tables": [{"of": "From the surface before the step over the saddle.", "rates": [{"celsius": 25, "log10_per_second": {"r²SCAN+rVV10": -15.7, "CCSD(T) on a cluster": -18.3, "HSE06-D3(BJ)": -16.0, "rev-vdW-DF2": -11.7, "RPBE": -11.9, "ωB97M-V": -16.3}, "spread_in_decades": 6.6}, {"celsius": 250, "log10_per_second": {"r²SCAN+rVV10": -3.4, "CCSD(T) on a cluster": -4.8, "HSE06-D3(BJ)": -3.5, "rev-vdW-DF2": -1.1, "RPBE": -1.2, "ωB97M-V": -3.7}, "spread_in_decades": 3.7}, {"celsius": 600, "log10_per_second": {"r²SCAN+rVV10": 3.2, "CCSD(T) on a cluster": 2.3, "HSE06-D3(BJ)": 3.1, "rev-vdW-DF2": 4.6, "RPBE": 4.5, "ωB97M-V": 3.0}, "spread_in_decades": 2.3}]}, {"of": "Backwards from the path's end over the saddle.", "rates": [{"celsius": 25, "log10_per_second": {"r²SCAN+rVV10": 7.7, "CCSD(T) on a cluster": 5.0, "HSE06-D3(BJ)": 7.9, "rev-vdW-DF2": 6.9, "RPBE": null, "ωB97M-V": 4.5}, "spread_in_decades": 3.4}, {"celsius": 250, "log10_per_second": {"r²SCAN+rVV10": 9.5, "CCSD(T) on a cluster": 8.0, "HSE06-D3(BJ)": 9.6, "rev-vdW-DF2": 9.1, "RPBE": null, "ωB97M-V": 7.7}, "spread_in_decades": 1.9}, {"celsius": 600, "log10_per_second": {"r²SCAN+rVV10": 10.5, "CCSD(T) on a cluster": 9.6, "HSE06-D3(BJ)": 10.6, "rev-vdW-DF2": 10.2, "RPBE": null, "ωB97M-V": 9.4}, "spread_in_decades": 1.2}]}]}, "notes": ["A separate search over sites and conformers found no product of this equation alone that lies more than 0.05 eV below this path's."], "states": {"about": "All of these are r²SCAN+rVV10's, unless a key names another method. An atom's number is its place in the cell, and a bonded neighbour is any atom within about 1.3 times the sum of the covalent radii, which at a saddle can be a mere contact. Energies count from the surface before the step, with any arriving gas far away. An imaginary wavenumber is from DFT's curvature along a direction that the optimiser's model gave, so its size is a lower limit. Bader's charges are left out where their basins were doubtful, and on a slab with covalent bonds between like atoms, where their signs can mislead. Löwdin's are on another scale, and are too positive by the electrons that their orbitals miss, as their mean shows. A slab's gap and edges are those of the whole thin slab at its k-points, surface states and underside included, so they aren't the material's own. Those points omit Γ, so they can overstate even the slab's gap, and serve only to compare states. Where a molecule has no bound empty level, its LUMO is a state of its box. The dipole is the whole cell's, and is positive where its positive end is on top.", "in_order": [{"state": "the surface before the step", "is": "a minimum", "energy_eV": 0.0, "lengths_Å": {"Si46–Br74": 3.8, "Si72–Br74": 2.22, "Si72–Si46": 2.36}, "bonded_neighbours_Å": {"Si46": "Si43 2.36, Si45 2.36, Si37 2.36, Si72 2.36", "Si72": "Br73 2.22, Br75 2.22, Br74 2.22, Si46 2.36", "Br74": "Si72 2.22"}, "loewdin_charges_e": {"Si46": 0.01, "Si72": 0.7, "Br74": -0.16, "mean of all atoms": 0.04}, "gap_eV": {"r²SCAN+rVV10": 1.42, "HSE06-D3(BJ)": 1.85}, "band_edges_from_the_vacuum_eV": {"r²SCAN+rVV10": {"highest_filled": -5.33, "lowest_empty": -3.91}, "HSE06-D3(BJ)": {"highest_filled": -5.59, "lowest_empty": -3.74}}, "dipole_e_Å": -0.18}, {"state": "the path's start", "is": "a minimum", "energy_eV": 0.06, "lengths_Å": {"Si46–Br74": 3.82, "Si72–Br74": 2.22, "Si72–Si46": 2.38}}, {"state": "the saddle", "is": "a saddle", "energy_eV": 1.72, "lengths_Å": {"Si46–Br74": 2.54, "Si72–Br74": 2.47, "Si72–Si46": 2.75}, "angles_deg": {"Si72–Br74–Si46": 66, "Si72–Si46–Br74": 56}, "imaginary_wavenumber_per_cm": 109, "bonded_neighbours_Å": {"Si46": "Si43 2.35, Si37 2.36, Si45 2.38, Si72 2.75, Br74 2.54", "Si72": "Br73 2.26, Br75 2.26, Br74 2.47, Si46 2.75", "Br74": "Si72 2.47, Si46 2.54"}, "loewdin_charges_e": {"Si46": 0.24, "Si72": 0.43, "Br74": -0.08, "mean of all atoms": 0.04}, "gap_eV": {"r²SCAN+rVV10": 1.39, "HSE06-D3(BJ)": 1.82}, "dipole_e_Å": -0.32}, {"state": "the path's end", "is": "a minimum", "energy_eV": 1.46, "lengths_Å": {"Si46–Br74": 2.29, "Si72–Br74": 2.97, "Si72–Si46": 4.38}, "bonded_neighbours_Å": {"Si46": "Br74 2.29, Si45 2.34, Si37 2.34, Si43 2.34", "Si72": "Br75 2.27, Br73 2.27", "Br74": "Si46 2.29"}, "loewdin_charges_e": {"Si46": 0.28, "Si72": 0.37, "Br74": -0.1, "mean of all atoms": 0.04}, "gap_eV": {"r²SCAN+rVV10": 1.42, "HSE06-D3(BJ)": 1.84}, "dipole_e_Å": -0.53}, {"state": "the surface after the step", "is": "a minimum", "lengths_Å": {"Si46–Br74": 2.26}, "bonded_neighbours_Å": {"Si46": "Br74 2.26, Si37 2.34, Si45 2.34, Si43 2.34", "Br74": "Si46 2.26"}, "loewdin_charges_e": {"Si46": 0.3, "Br74": -0.2, "mean of all atoms": 0.04}, "gap_eV": {"r²SCAN+rVV10": 1.42, "HSE06-D3(BJ)": 1.84}, "band_edges_from_the_vacuum_eV": {"r²SCAN+rVV10": {"highest_filled": -5.24, "lowest_empty": -3.82}, "HSE06-D3(BJ)": {"highest_filled": -5.48, "lowest_empty": -3.64}}, "dipole_e_Å": -0.12}, {"state": "the leaving gas", "is": "a molecule of SiBr₂", "bonded_neighbours_Å": {"Si72": "Br75 2.25, Br73 2.25"}, "loewdin_charges_e": {"Si72": 0.46, "mean of all atoms": 0.06}, "homo_lumo_gap_eV": {"r²SCAN+rVV10": 2.97, "HSE06-D3(BJ)": 3.72}}]}, "structures": {"about": "Positions in Å of the reacting groups and the atoms that hold them, with the vacuum along +z. The minima and saddles are r²SCAN+rVV10's. The slab is periodic in its plane, so two bonded atoms may be printed a cell apart.", "the path's start": "Si37 5.77 5.55 13.82; Si43 1.92 5.55 13.82; Si45 3.84 2.21 13.82; Si46 3.85 4.44 14.60; Si72 3.85 4.44 16.98; Br73 2.09 5.49 17.84; Br74 3.82 2.39 17.83; Br75 5.63 5.44 17.84", "the saddle": "Si37 5.79 5.56 13.84; Si43 1.90 5.58 13.82; Si45 3.84 2.25 13.75; Si46 3.83 4.48 14.59; Si72 3.98 5.88 16.94; Br73 2.39 6.45 18.44; Br74 3.59 3.44 16.90; Br75 5.89 5.88 18.15", "the path's end": "Si37 5.79 5.56 13.77; Si43 1.90 5.56 13.77; Si45 3.85 2.20 13.75; Si46 3.84 4.44 14.44; Si72 3.84 6.99 18.00; Br73 2.07 6.43 19.30; Br74 3.84 4.31 16.73; Br75 5.61 6.43 19.30"}, "run_times": ["relaxations with the learned potential PET-MAD and D3(BJ) (75 atoms): 34 s on 8 vCPUs (Intel Xeon).", "r²SCAN+rVV10 relaxation, with the learned potential PET-MAD choosing the steps, 7 runs (72 to 75 atoms): 21 to 208 s each on 16 vCPUs (AMD EPYC, Intel Xeon).", "r²SCAN+rVV10 single point, with a search for lower electronic states, 10 runs (72 to 75 atoms): 42 to 124 s each on 16 vCPUs (AMD EPYC, Intel Xeon).", "search for the step's paths with the learned potential PET-MAD and D3(BJ) (75 atoms): 184 s on 16 vCPUs (Intel Xeon).", "starts for a second search with the learned potential PET-MAD and D3(BJ) (75 atoms): 101 s on 8 vCPUs (Intel Xeon).", "searches for saddles and their ends with a learned potential, and not DFT (75 atoms): 15 s on one shared H100.", "single points on a second search's paths with the learned potential PET-MAD and D3(BJ) (75 atoms): 23 s on 4 vCPUs (Intel Xeon).", "r²SCAN+rVV10 search for saddles and their ends in the DFT code, with the learned potential PET-MAD choosing the steps (75 atoms): 447 s on 16 vCPUs (Intel Xeon).", "search for the lowest product with the learned potential PET-MAD and D3(BJ) (75 atoms): 96 s on 16 vCPUs (AMD EPYC).", "first guesses at the step's saddles with the learned potential PET-MAD and D3(BJ) (75 atoms): 176 s on 16 vCPUs (AMD EPYC).", "relaxations with a learned potential, and not DFT (72 atoms): 6 s on one shared H100.", "checks of the proposed structures with the learned potential PET-MAD and D3(BJ) (75 atoms): 22 s on 8 vCPUs (AMD EPYC).", "r²SCAN+rVV10 relaxation of a molecule in the DFT code, with the learned potential PET-MAD choosing the steps (3 atoms): 13 s on 8 vCPUs (AMD EPYC).", "r²SCAN+rVV10 single point of a molecule in the DFT code, with a search for lower electronic states (3 atoms): 20 s on 8 vCPUs (AMD EPYC).", "rev-vdW-DF2 single point of a molecule in the DFT code, with a search for lower electronic states (3 atoms): 29 s on 8 vCPUs (Intel Xeon).", "RPBE single point of a molecule in the DFT code, with a search for lower electronic states (3 atoms): 10 s on 8 vCPUs (AMD EPYC).", "HSE06-D3(BJ) single point of a molecule in the DFT code, with a search for lower electronic states (3 atoms): 16 s on 8 vCPUs (Intel Xeon).", "ωB97M-V single point of a molecule in the DFT code, with a search for lower electronic states (3 atoms): 60 s on 8 vCPUs (Intel Xeon).", "rev-vdW-DF2 single point, with a search for lower electronic states (75 atoms): 34 s on 16 vCPUs (AMD EPYC).", "RPBE single point, with a search for lower electronic states (75 atoms): 26 s on 16 vCPUs (AMD EPYC).", "HSE06-D3(BJ) single point, with a search for lower electronic states (75 atoms): 13 s on one H200.", "ωB97M-V single point, with a search for lower electronic states (75 atoms): 33 s on one H200.", "rev-vdW-DF2 single points on 3 structures in the DFT code, with a search for lower electronic states (75 atoms): 143 s on 16 vCPUs (Intel Xeon).", "RPBE single points on 3 structures in the DFT code, with a search for lower electronic states (75 atoms): 186 s on 16 vCPUs (Intel Xeon).", "HSE06-D3(BJ) single points on 3 structures in the DFT code, with a search for lower electronic states (75 atoms): 34 s on one H200.", "ωB97M-V single points on 3 structures in the DFT code, with a search for lower electronic states (75 atoms): 99 s on one H200.", "r²SCAN+rVV10 force constants by finite differences in the DFT code, 4 runs (72 to 75 atoms): 164 to 450 s each on 16 vCPUs (AMD EPYC, Intel Xeon).", "r²SCAN+rVV10 force constants by finite differences in the DFT code (3 atoms): 59 s on 8 vCPUs (AMD EPYC).", "single points of a molecule or a capped cluster in HSE06-D3(BJ), ωB97M-V, r²SCAN+rVV10, in a triple-zeta basis, in the DFT code, 5 runs (3 to 17 atoms): 4 to 35 s each on 8 vCPUs (AMD EPYC, Intel Xeon).", "CCSD(T) of a molecule or a capped cluster in a triple-zeta basis, with MP2 in a quadruple-zeta one, in the DFT code, 3 runs (17 atoms): 49 to 52 s each on 32 vCPUs (AMD EPYC).", "CCSD(T) of a molecule or a capped cluster in a triple-zeta basis, with MP2 in a quadruple-zeta one, in the DFT code (14 atoms): 29 s on 16 vCPUs (AMD EPYC).", "CCSD(T) of a molecule or a capped cluster in a triple-zeta basis, with MP2 in a quadruple-zeta one, in the DFT code (3 atoms): 9 s on 8 vCPUs (AMD EPYC)."]}